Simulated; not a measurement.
{"formula": "Ca2ZnWO6", "space_group": "C2/m", "property": "dielectric response", "method": {"name": "r²SCAN perturbation theory, at 0 K", "program": "dft", "known_error": "In our tests against measurements, in r²SCAN, electronic permittivities under 5, in transition metals' compounds, were typically 10% off (4 crystals), and static ones over 40 were from 6 to 130% too high, the largest worst (8, mostly measured at room temperature)."}, "notes": ["The indices and the reflectance, at normal incidence, hold well below the gap and above the vibrations, and the polarisability is by Clausius and Mossotti's relation. A single permittivity is a mean over directions, and the single index and the reflectance follow from the mean electronic permittivity. The principal indices are listed lowest first, and the birefringence is their spread.", "Tensors have x along a and y in the plane of a and b, and a Born tensor is that of the atom at its site's listed position, with a row for each direction of the field. An element's sites are numbered in the structure's order.", "The listed frequencies are harmonic, at Γ and transverse, with each degenerate set given once. Stability away from Γ wasn't calculated.", "The values leave out spin–orbit coupling.", "The remaining notes are on the crystal's structure and ground state.", "In a wide-gap oxide of Ti, V, Nb, Ta, Mo or W, the gap in r²SCAN is typically 0 to 15% below the measured edge of absorption, by our tests.", "With spin–orbit coupling a gap in r²SCAN is usually too narrow, so it needn't be nearer the real one than the gap without."], "structure": {"cell": {"a": 9.498, "b": 5.493, "c": 5.497, "beta": 125.02}, "sites": [["Ca", "4i", 0.2499, 0, 0.7313], ["Zn", "2a", 0, 0, 0], ["W", "2d", 0, 0.5, 0.5], ["O", "4i", 0.2648, 0, 0.1642], ["O", "8j", 0.0551, 0.2567, 0.3168]], "relaxed_in": "r²SCAN", "starting_structure": "a calculated one from the Alexandria database"}, "values": {"static_permittivity": 46.6, "electronic_permittivity": 4.49, "ionic_permittivity": 42.1, "refractive_index": 2.12, "principal_refractive_indices": [2.11, 2.12, 2.124], "birefringence": 0.014, "reflectance_below_the_gap": 0.129, "electronic_polarisability_Å3_per_formula_unit": 15.1, "static_permittivity_tensor": [[32.4, 0, 5.6], [0, 86.7, 0], [5.6, 0, 20.6]], "electronic_permittivity_tensor": [[4.51, 0, 0], [0, 4.45, 0], [0, 0, 4.5]], "born_charges_e": [{"site": "Ca", "mean": 2.49, "tensor": [[2.49, 0, 0.05], [0, 2.48, 0], [-0.25, 0, 2.51]]}, {"site": "Zn", "mean": 2.97, "tensor": [[2.91, 0, -0.41], [0, 2.95, 0], [0.47, 0, 3.03]]}, {"site": "W", "mean": 7.38, "tensor": [[7.64, 0, 0.09], [0, 7.23, 0], [-0.08, 0, 7.27]]}, {"site": "O1", "mean": -2.56, "tensor": [[-2.72, 0, -1.14], [0, -1.63, 0], [-1.12, 0, -3.34]]}, {"site": "O2", "mean": -2.55, "tensor": [[-2.52, 0.88, 0.62], [1.0, -2.97, -0.68], [0.58, -0.68, -2.16]]}], "infrared_active_frequencies_cm-1": [66, 141, 185, 185, 200, 234, 238, 271, 287, 302, 324, 364, 586, 596, 641], "permittivity_that_each_adds": [23.2, 5.45, 1.54, 2.5, 0.78, 0.97, 0.38, 0.24, 1.46, 1.57, 1.91, 0.62, 0.51, 0.54, 0.37], "other_optical_frequencies_cm-1": [96, 118, 202, 207, 226, 309, 437, 459, 476, 580, 583, 840], "highest_polar_longitudinal_frequency_cm-1": 777}, "ground_state": {"method": "r²SCAN", "program": "dft", "energy_above_hull_meV_per_atom": 40, "magnetic_order": "none"}, "notes_on_the_results": {"notes": ["Of the 42.1 that the ions add to the mean permittivity, 23.2 comes from the vibration at 66 cm⁻¹ (kinetic energy 55% O and 41% Ca) and 5.45 from that at 141 cm⁻¹ (76% Zn and 20% O). The polar vibrations' mean frequency, weighted by what each adds and taken over inverse squares, is 85 cm⁻¹.", "The lowest optical vibration's kinetic energy is 55% O and 41% Ca, and the highest one's 100% O.", "The structure's symmetry forbids piezoelectricity."]}, "run_times": {"this_property": ["r²SCAN DFPT Γ-point phonons, permittivity and Born charges with their ground state (10 atoms, 72 k-points, further k-points of its own for the field's response): 26 s on 16 vCPUs (Intel Xeon).", "r²SCAN DFPT Γ-point phonons with their ground state (10 atoms, 300 k-points): 41 s on 16 vCPUs (Intel Xeon).", "Together these used 18 vCPU-minutes."]}}